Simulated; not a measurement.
{"step": "AlBrCl3* → AlBrCl2* + Cl*", "face": "Al₃Sc(111)", "about": "Part of a network of reactions for the thermal atomic layer deposition of Al3Sc on itself. The slab was cut from the crystal at rev-vdW-DF2's lattice (a = 4.094 Å), and is 7.3 Å thick, with its lowest 50% of atoms held and Al and Sc outermost. In rev-vdW-DF2 it had the lowest surface energy of 9 endings of 5 low-index faces that aren't polar, each in its smallest cell, at chemical potentials midway between those of the film's equilibria with its two neighbouring solids. In rev-vdW-DF2's tests of this slab with Cl, CO and an adatom, a finer k-mesh than the energies' moved an energy of adsorption by up to 0.03 eV (2.3%), a wider cell (where the site was the same) by 0.04 eV (2.8%), and more held layers by 0.11 eV (7.6%), where the percentages are of those energies' mean size.", "method": "Plane-wave PAW DFT in our DFT code. rev-vdW-DF2 made the structures and vibrations, from starts that learned potentials proposed, and r²SCAN+rVV10, optB88-vdW and RPBE are single points on those structures. optB88-vdW is close kin to rev-vdW-DF2, so their agreement shows little, and RPBE has no dispersion, so it binds large fragments too weakly. A star marks what is adsorbed. Each fragment is alone in its cell on a clean face, where a film that grows is crowded and rough. Energies are electronic, with no zero-point energy unless they say so. The slab is Al48Sc16, with its lowest 32 atoms held, in a cell of 1.16 nm² by 25 Å, with a dipole correction. Its k-mesh is 2×2 shifted for structures and 3×3 shifted for energies, which are extrapolated from a Gaussian smearing of 0.2 eV. Each energy had a search for lower electronic states. rev-vdW-DF2's also tested for a magnet, and the other methods have spin only where it found one. Wavenumbers are with the slab held still, so by the reduced mass the stretch of a bond to one of its atoms is too low, by up to about half where that atom is much the lighter. Reactants and products are each at their lowest found, and apart, from runs that aren't among those timed here. Atoms count as bonded within 1.22 times the sum of their covalent radii plus 0.1 Å, and hollows of different stacking aren't told apart.", "search": "The learned potential PET-MAD began 18 scans and 40 guesses with the bonds half made, and refined the lowest, which it also tried at 24 other places. Another learned potential climbed from 32 copies of the lowest tops. DFT tried 3 of the lowest paths, and a lower one may exist. Moves between sites and conformers are taken to be faster than the step. One calculator jumped between all these structures, which is the likely cause of any warning on its trajectory's energy.", "known_errors": ["Against 15 barriers of small molecules on Ru, Rh, Ir and NiAl, derived from measurements (three are those of functionals that match molecular beams, one of them RPBE), the mean absolute error was 0.41 eV (46% of the mean size) in rev-vdW-DF2, 0.50 (55%) in r²SCAN+rVV10, 0.35 (39%) in optB88-vdW and 0.16 (18%) in RPBE. On average rev-vdW-DF2 put the 7 from the gas 0.56 eV (77%) too low, the 5 splittings on the surface 0.29 eV (31%) too low and the 3 recombinations 0.28 eV (22%) too high. In rev-vdW-DF2, 29 differences between them of over 0.2 eV (0.87 on average) were 58% off, and 86% had the right sign. So rev-vdW-DF2 missed our pass mark (0.2 eV and 25%, with differences under 50% off and 85% right in sign). RPBE met it. Trends between faces are barely tested. No measured case had a halogen, a precursor or a large ligand, or was on Mo or a silicide.", "In all 26 whole reactions that were checked against tabulated enthalpies (of metal halides, carbonyls and RuO₄), all four methods put the way from the gaseous precursor to the film too far uphill, by a mean 1.6 to 1.9 eV a molecule (47% to 57% of the mean size). Their spread doesn't show this error, and how it's shared among the steps is unknown.", "A random 162 steps were searched again on PET-MAD alone, about three times as hard and from another seed. In rev-vdW-DF2 its top was over 0.1 eV lower (about 14% of a typical barrier) in 24, and that much higher in 11. Only 10 of the lower ones were converged saddles that lead to the products, and those were at most 0.5 eV lower.", "As a test of the program alone, VASP made r²SCAN+rVV10 single points on the same structures for 1099 steps of smaller fragments without spin. Its barriers differed from our DFT code's by a mean 0.004 eV (0.6% of their mean size), and by at most 0.03."], "outcome": "The top is a saddle that was converged on DFT's forces, with a negative curvature along its mode. DFT relaxations from its two sides gave the structures before and after it. Those could stop at 0.05 eV/Å, so either may be a shelf and no true minimum.", "top_above_the_reactants_eV": {"rev-vdW-DF2": 0.28, "r²SCAN+rVV10": 0.31, "optB88-vdW": 0.33, "RPBE": 0.39, "range": "0.11 eV, 34% of their mean size (0.05 eV without RPBE)"}, "reaction_energy_eV": {"rev-vdW-DF2": -0.72, "r²SCAN+rVV10": -0.73, "optB88-vdW": -0.64, "RPBE": -0.54, "range": "0.19 eV, 29% of their mean size (0.09 eV without RPBE)", "signs": "agree"}, "rates": {"about": "By transition-state theory, at kT/h over the highest in free energy of the top and the two sides, with no tunnelling, diffusion or count of equivalent paths. Where two fragments meet, a constant is per site, and is to be multiplied by both coverages. The adsorbate's atoms vibrate harmonically on a rigid slab, with imaginary modes and those under 50 cm⁻¹ raised to that, which understates the entropy of what is loosely bound.", "°C": [200, 300, 400], "forward": {"rev-vdW-DF2_zero_point_change_to_the_top_eV": -0.01, "rev-vdW-DF2_prefactor_over_the_top_at_300_°C_per_s": "1.6e+12", "log10_rate_constant_per_s": {"rev-vdW-DF2": [9.3, 9.8, 10.2], "r²SCAN+rVV10": [9.0, 9.6, 10.0], "optB88-vdW": [8.8, 9.4, 9.9], "RPBE": [8.1, 8.9, 9.4], "range": [1.2, 0.9, 0.8], "range_without_RPBE": [0.5, 0.4, 0.3]}}, "backward": {"rev-vdW-DF2_zero_point_change_to_the_top_eV": 0.01, "rev-vdW-DF2_prefactor_over_the_top_at_300_°C_per_s": "8.8e+11", "log10_rate_constant_per_s": {"rev-vdW-DF2": [1.2, 3.1, 4.4], "r²SCAN+rVV10": [0.8, 2.7, 4.1], "optB88-vdW": [1.6, 3.4, 4.6], "RPBE": [1.9, 3.7, 4.9], "range": [1.1, 1.0, 0.8], "range_without_RPBE": [0.8, 0.7, 0.5]}}}, "in_rev-vdW-DF2": {"apart": {"AlBrCl3*": "Br to 1 Sc; Cl to 1 Sc", "AlBrCl2*": "Al to 2 Al and 1 Sc; Br to 1 Al and 1 Sc; Cl to 1 Sc", "Cl*": "Cl to 1 Al and 1 Sc"}, "along_the_path": {"before": {"eV_against_the_top_on_the_structures_mesh": -0.19, "parting_Al1–Cl4_Å": 2.23, "bonded": "Cl to 1 Sc (×2)"}, "top": {"eV_against_the_top_on_the_structures_mesh": 0.0, "parting_Al1–Cl4_Å": 2.36, "bonded": "Cl to 1 Al; Cl to 1 Sc (×2)"}, "after": {"eV_against_the_top_on_the_structures_mesh": -0.67, "parting_Al1–Cl4_Å": 3.46, "bonded": "Al to 1 Al and 1 Sc; Cl to 1 Al; Cl to 1 Al and 1 Sc; Cl to 1 Sc"}}, "at_the_top": {"bonds_to_the_slab_Å": {"Cl3–Al(s)": [2.72], "Cl4–Sc(s)": [2.66], "Cl5–Sc(s)": [2.61]}, "own_bonds_Å": {"Al1–Br2": 2.27, "Al1–Cl3": 2.19, "Al1–Cl4": 2.36, "Al1–Cl5": 2.23}, "bader_charge_e": -0.97, "bader_charges_e": {"Al1": 2.26, "Br2": -0.74, "Cl3": -0.84, "Cl4": -0.83, "Cl5": -0.82}, "work_function_eV": {"clean": 4.43, "with_it": 5.16}, "d_band_centre_of_the_bonded_atoms_when_clean_eV": 1.95, "largest_move_of_a_slab_atom_Å": 0.23, "wavenumbers_cm-1": "79i 20 36 45 49 69 100 123 127 180 194 228 324 387 447", "structure_Å": "Al1 0.00 0.00 2.92; Br2 0.36 -0.69 5.05; Cl3 -0.19 2.17 2.72; Cl4 2.24 -0.29 2.22; Cl5 -2.06 -0.78 2.56; Al(s) -0.72 1.93 0.06; Sc(s) 3.58 -0.57 -0.06; Sc(s) -2.15 -0.61 -0.04"}}, "run_times": ["a search for a fragment's poses with the learned potential PET-MAD (69 atoms): 652 s on 16 vCPUs (AMD EPYC).", "a search for a step's saddles with the learned potential PET-MAD (69 atoms): 776 s on 16 vCPUs (AMD EPYC).", "rev-vdW-DF2 search for a saddle and its ends in our DFT code, with the learned potential PET-MAD choosing the steps, 2 runs (69 atoms): 162 to 377 s each on 16 vCPUs (AMD EPYC).", "rev-vdW-DF2 relaxation of a slab in our DFT code (64 atoms): 17 s on 16 vCPUs (AMD EPYC).", "rev-vdW-DF2 single point on a slab in our DFT code, with a search for lower electronic states, 3 runs (64 to 69 atoms): 14 to 176 s each on 16 vCPUs (AMD EPYC).", "r²SCAN+rVV10 single point on a slab in our DFT code, with a search for lower electronic states, 2 runs (64 to 69 atoms): 59 to 81 s each on 16 vCPUs (AMD EPYC).", "optB88-vdW single point on a slab in our DFT code, with a search for lower electronic states, 2 runs (64 to 69 atoms): 23 s each on 16 vCPUs (AMD EPYC).", "RPBE single point on a slab in our DFT code, with a search for lower electronic states, 2 runs (64 to 69 atoms): 12 to 28 s each on 16 vCPUs (AMD EPYC).", "searches for saddles and their ends with a learned potential, and not DFT (69 atoms): 21 s on one shared H100.", "rev-vdW-DF2 force constants of an adsorbate by finite differences in our DFT code (69 atoms): 195 s on 16 vCPUs (AMD EPYC)."]}